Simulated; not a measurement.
{"series": "Core levels of the products of the adsorption of AcOH on monoclinic ZrO₂(-111)", "what_changes": "how the surface is ended", "about": "These values are gathered from the members' own records, and the series may have further members that aren't given here. A pair of members is compared in the methods that have both. The methods disagree on it if two put it in opposite orders, each by more than any stated margin, and it's otherwise too close to tell if one is within that margin. Signs are counted likewise. A percentage is null where the mean size is within the margin. Agreement between methods doesn't show that they're right.", "quantities": [{"quantity": "O 1s binding energy from the clean face's vacuum level, in eV", "methods_and_checks": ["Plane-wave PAW DFT in VASP 6.6.1, as the difference of total energies with and without a core hole, corrected on a surface for the hole's periodic images. Each functional takes the same structure, which r²SCAN+rVV10 in our DFT code relaxed, mostly from a learned potential's proposal. Each element's binding energies are tied to one measured line, so the functionals' agreement on their size shows little, and it's their changes between members that test them. The runs have a frozen core, and on our test molecules r²SCAN's 2p shifts of Al, Si, P and S were on average 6 to 7% larger than all-electron PySCF's, by up to 0.6 eV, and some metals' were off by as large a share or more. A small shift whose initial- and final-state parts nearly cancel can be off by a larger one. A member with unlike atoms of an element gives the sort that its note names. Unless the quantity names an element, that atom can be of another element from one member to the next, as the one that binds comes first. Outside metals each face has its own zero, its vacuum level, so a change of binding energy between faces includes that of their potentials, and spectra wouldn't show it as it stands. Members can differ in their site and coverage, and their own records have the known errors."], "members": [{"member": "bare monoclinic ZrO₂(-111)", "note": "1s of O in C2H3O2, bonded to C, and to Zr of the surface; its sort is unchecked against measurements", "r²SCAN": 537.12, "HSE06": 537.11, "PBEsol": 537.16}, {"member": "hydroxylated monoclinic ZrO₂(-111), with 4.5 bridging OH per nm²", "note": "1s of O in C2H3O2, bonded to C, and to Zr of the surface; its sort is unchecked against measurements", "r²SCAN": 536.42, "HSE06": 536.39, "PBEsol": 536.47}], "agreement": {"margin": 0.1, "all methods": {"on_each_member's_sign": {"agree": 2, "disagree": 0}, "on_each_pair's_order": {"agree": 1, "disagree": 0}}, "HSE06 against r²SCAN": {"on_each_member's_sign": {"agree": 2, "disagree": 0}, "on_each_pair's_order": {"agree": 1, "disagree": 0}, "mean_difference": -0.02, "mean_absolute_difference_as_percent_of_the_mean_size": 0.0, "mean_absolute_difference_in_changes_between_members_as_percent_of_their_mean_size": 2.9}, "PBEsol against r²SCAN": {"on_each_member's_sign": {"agree": 2, "disagree": 0}, "on_each_pair's_order": {"agree": 1, "disagree": 0}, "mean_difference": 0.045, "mean_absolute_difference_as_percent_of_the_mean_size": 0.0, "mean_absolute_difference_in_changes_between_members_as_percent_of_their_mean_size": 1.4}}}, {"quantity": "shift from free AcOH's O bonded to C, in eV", "methods_and_checks": ["Plane-wave PAW DFT in VASP 6.6.1, as the difference of total energies with and without a core hole, corrected on a surface for the hole's periodic images. Each functional takes the same structure, which r²SCAN+rVV10 in our DFT code relaxed, mostly from a learned potential's proposal. Each element's binding energies are tied to one measured line, so the functionals' agreement on their size shows little, and it's their changes between members that test them. The runs have a frozen core, and on our test molecules r²SCAN's 2p shifts of Al, Si, P and S were on average 6 to 7% larger than all-electron PySCF's, by up to 0.6 eV, and some metals' were off by as large a share or more. A small shift whose initial- and final-state parts nearly cancel can be off by a larger one. A member with unlike atoms of an element gives the sort that its note names. Unless the quantity names an element, that atom can be of another element from one member to the next, as the one that binds comes first. Outside metals each face has its own zero, its vacuum level, so a change of binding energy between faces includes that of their potentials, and spectra wouldn't show it as it stands. Members can differ in their site and coverage, and their own records have the known errors."], "members": [{"member": "bare monoclinic ZrO₂(-111)", "note": "1s of O in C2H3O2, bonded to C, and to Zr of the surface; counted from free AcOH's O bonded to C; its sort is unchecked against measurements", "r²SCAN": -1.07, "HSE06": -1.09, "PBEsol": -1.1}, {"member": "hydroxylated monoclinic ZrO₂(-111), with 4.5 bridging OH per nm²", "note": "1s of O in C2H3O2, bonded to C, and to Zr of the surface; counted from free AcOH's O bonded to C; its sort is unchecked against measurements", "r²SCAN": -1.77, "HSE06": -1.8, "PBEsol": -1.79}], "agreement": {"margin": 0.1, "all methods": {"on_each_member's_sign": {"agree": 2, "disagree": 0}, "on_each_pair's_order": {"agree": 1, "disagree": 0}}, "HSE06 against r²SCAN": {"on_each_member's_sign": {"agree": 2, "disagree": 0}, "on_each_pair's_order": {"agree": 1, "disagree": 0}, "mean_difference": -0.025, "mean_absolute_difference_as_percent_of_the_mean_size": 1.8, "mean_absolute_difference_in_changes_between_members_as_percent_of_their_mean_size": 1.4}, "PBEsol against r²SCAN": {"on_each_member's_sign": {"agree": 2, "disagree": 0}, "on_each_pair's_order": {"agree": 1, "disagree": 0}, "mean_difference": -0.025, "mean_absolute_difference_as_percent_of_the_mean_size": 1.8, "mean_absolute_difference_in_changes_between_members_as_percent_of_their_mean_size": 1.4}}}, {"quantity": "C 1s binding energy from the clean face's vacuum level, in eV", "methods_and_checks": ["Plane-wave PAW DFT in VASP 6.6.1, as the difference of total energies with and without a core hole, corrected on a surface for the hole's periodic images. Each functional takes the same structure, which r²SCAN+rVV10 in our DFT code relaxed, mostly from a learned potential's proposal. Each element's binding energies are tied to one measured line, so the functionals' agreement on their size shows little, and it's their changes between members that test them. The runs have a frozen core, and on our test molecules r²SCAN's 2p shifts of Al, Si, P and S were on average 6 to 7% larger than all-electron PySCF's, by up to 0.6 eV, and some metals' were off by as large a share or more. A small shift whose initial- and final-state parts nearly cancel can be off by a larger one. A member with unlike atoms of an element gives the sort that its note names. Unless the quantity names an element, that atom can be of another element from one member to the next, as the one that binds comes first. Outside metals each face has its own zero, its vacuum level, so a change of binding energy between faces includes that of their potentials, and spectra wouldn't show it as it stands. Members can differ in their site and coverage, and their own records have the known errors."], "members": [{"member": "bare monoclinic ZrO₂(-111)", "note": "1s of C in C2H3O2, bonded to 2 O and C; its own record has a doubt; its sort is unchecked against measurements. Its energy was slow to settle, probably as electrons drifted into a level that the hole pulls down, so every functional's value may include some or all of that transfer.", "r²SCAN": 293.91, "HSE06": 294.22, "PBEsol": 293.74}, {"member": "hydroxylated monoclinic ZrO₂(-111), with 4.5 bridging OH per nm²", "note": "1s of C in C2H3O2, bonded to 2 O and C; its own record has a doubt; its sort is unchecked against measurements. Its energy was slow to settle, probably as electrons drifted into a level that the hole pulls down, so every functional's value may include some or all of that transfer.", "r²SCAN": 293.46, "HSE06": 293.72, "PBEsol": 293.33}], "agreement": {"margin": 0.1, "all methods": {"on_each_member's_sign": {"agree": 2, "disagree": 0}, "on_each_pair's_order": {"agree": 1, "disagree": 0}}, "HSE06 against r²SCAN": {"on_each_member's_sign": {"agree": 2, "disagree": 0}, "on_each_pair's_order": {"agree": 1, "disagree": 0}, "mean_difference": 0.285, "mean_absolute_difference_as_percent_of_the_mean_size": 0.1, "mean_absolute_difference_in_changes_between_members_as_percent_of_their_mean_size": 11.1}, "PBEsol against r²SCAN": {"on_each_member's_sign": {"agree": 2, "disagree": 0}, "on_each_pair's_order": {"agree": 1, "disagree": 0}, "mean_difference": -0.15, "mean_absolute_difference_as_percent_of_the_mean_size": 0.1, "mean_absolute_difference_in_changes_between_members_as_percent_of_their_mean_size": 8.9}}}, {"quantity": "shift from free AcOH's C bonded to 2 O and C, in eV", "methods_and_checks": ["Plane-wave PAW DFT in VASP 6.6.1, as the difference of total energies with and without a core hole, corrected on a surface for the hole's periodic images. Each functional takes the same structure, which r²SCAN+rVV10 in our DFT code relaxed, mostly from a learned potential's proposal. Each element's binding energies are tied to one measured line, so the functionals' agreement on their size shows little, and it's their changes between members that test them. The runs have a frozen core, and on our test molecules r²SCAN's 2p shifts of Al, Si, P and S were on average 6 to 7% larger than all-electron PySCF's, by up to 0.6 eV, and some metals' were off by as large a share or more. A small shift whose initial- and final-state parts nearly cancel can be off by a larger one. A member with unlike atoms of an element gives the sort that its note names. Unless the quantity names an element, that atom can be of another element from one member to the next, as the one that binds comes first. Outside metals each face has its own zero, its vacuum level, so a change of binding energy between faces includes that of their potentials, and spectra wouldn't show it as it stands. Members can differ in their site and coverage, and their own records have the known errors."], "members": [{"member": "bare monoclinic ZrO₂(-111)", "note": "1s of C in C2H3O2, bonded to 2 O and C; counted from free AcOH's C bonded to 2 O and C; its own record has a doubt; its sort is unchecked against measurements. Its energy was slow to settle, probably as electrons drifted into a level that the hole pulls down, so every functional's value may include some or all of that transfer.", "r²SCAN": -1.35, "HSE06": -1.26, "PBEsol": -1.42}, {"member": "hydroxylated monoclinic ZrO₂(-111), with 4.5 bridging OH per nm²", "note": "1s of C in C2H3O2, bonded to 2 O and C; counted from free AcOH's C bonded to 2 O and C; its own record has a doubt; its sort is unchecked against measurements. Its energy was slow to settle, probably as electrons drifted into a level that the hole pulls down, so every functional's value may include some or all of that transfer.", "r²SCAN": -1.8, "HSE06": -1.76, "PBEsol": -1.84}], "agreement": {"margin": 0.1, "all methods": {"on_each_member's_sign": {"agree": 2, "disagree": 0}, "on_each_pair's_order": {"agree": 1, "disagree": 0}}, "HSE06 against r²SCAN": {"on_each_member's_sign": {"agree": 2, "disagree": 0}, "on_each_pair's_order": {"agree": 1, "disagree": 0}, "mean_difference": 0.065, "mean_absolute_difference_as_percent_of_the_mean_size": 4.1, "mean_absolute_difference_in_changes_between_members_as_percent_of_their_mean_size": 11.1}, "PBEsol against r²SCAN": {"on_each_member's_sign": {"agree": 2, "disagree": 0}, "on_each_pair's_order": {"agree": 1, "disagree": 0}, "mean_difference": -0.055, "mean_absolute_difference_as_percent_of_the_mean_size": 3.5, "mean_absolute_difference_in_changes_between_members_as_percent_of_their_mean_size": 6.7}}}, {"quantity": "shift from free AcOH's C bonded to 3 H and C, in eV", "methods_and_checks": ["Plane-wave PAW DFT in VASP 6.6.1, as the difference of total energies with and without a core hole, corrected on a surface for the hole's periodic images. Each functional takes the same structure, which r²SCAN+rVV10 in our DFT code relaxed, mostly from a learned potential's proposal. Each element's binding energies are tied to one measured line, so the functionals' agreement on their size shows little, and it's their changes between members that test them. The runs have a frozen core, and on our test molecules r²SCAN's 2p shifts of Al, Si, P and S were on average 6 to 7% larger than all-electron PySCF's, by up to 0.6 eV, and some metals' were off by as large a share or more. A small shift whose initial- and final-state parts nearly cancel can be off by a larger one. A member with unlike atoms of an element gives the sort that its note names. Unless the quantity names an element, that atom can be of another element from one member to the next, as the one that binds comes first. Outside metals each face has its own zero, its vacuum level, so a change of binding energy between faces includes that of their potentials, and spectra wouldn't show it as it stands. Members can differ in their site and coverage, and their own records have the known errors."], "members": [{"member": "bare monoclinic ZrO₂(-111)", "note": "1s of C in C2H3O2, bonded to 3 H and C; counted from free AcOH's C bonded to 3 H and C; its sort is unchecked against measurements", "r²SCAN": -0.87, "HSE06": -0.84, "PBEsol": -0.89}, {"member": "hydroxylated monoclinic ZrO₂(-111), with 4.5 bridging OH per nm²", "note": "1s of C in C2H3O2, bonded to 3 H and C; counted from free AcOH's C bonded to 3 H and C; its sort is unchecked against measurements", "r²SCAN": -1.48, "HSE06": -1.47, "PBEsol": -1.53}], "agreement": {"margin": 0.1, "all methods": {"on_each_member's_sign": {"agree": 2, "disagree": 0}, "on_each_pair's_order": {"agree": 1, "disagree": 0}}, "HSE06 against r²SCAN": {"on_each_member's_sign": {"agree": 2, "disagree": 0}, "on_each_pair's_order": {"agree": 1, "disagree": 0}, "mean_difference": 0.02, "mean_absolute_difference_as_percent_of_the_mean_size": 1.7, "mean_absolute_difference_in_changes_between_members_as_percent_of_their_mean_size": 3.3}, "PBEsol against r²SCAN": {"on_each_member's_sign": {"agree": 2, "disagree": 0}, "on_each_pair's_order": {"agree": 1, "disagree": 0}, "mean_difference": -0.035, "mean_absolute_difference_as_percent_of_the_mean_size": 3.0, "mean_absolute_difference_in_changes_between_members_as_percent_of_their_mean_size": 4.9}}}, {"quantity": "shift from the substrate's own line, of a surface atom that the species has changed, in eV", "methods_and_checks": ["Plane-wave PAW DFT in VASP 6.6.1, as the difference of total energies with and without a core hole, corrected on a surface for the hole's periodic images. Each functional takes the same structure, which r²SCAN+rVV10 in our DFT code relaxed, mostly from a learned potential's proposal. Each element's binding energies are tied to one measured line, so the functionals' agreement on their size shows little, and it's their changes between members that test them. The runs have a frozen core, and on our test molecules r²SCAN's 2p shifts of Al, Si, P and S were on average 6 to 7% larger than all-electron PySCF's, by up to 0.6 eV, and some metals' were off by as large a share or more. A small shift whose initial- and final-state parts nearly cancel can be off by a larger one. A member with unlike atoms of an element gives the sort that its note names. Unless the quantity names an element, that atom can be of another element from one member to the next, as the one that binds comes first. Outside metals each face has its own zero, its vacuum level, so a change of binding energy between faces includes that of their potentials, and spectra wouldn't show it as it stands. Members can differ in their site and coverage, and their own records have the known errors."], "members": [{"member": "bare monoclinic ZrO₂(-111)", "note": "3d5/2 of surface Zr bonded to 6 O, and to O of the species; its sort is unchecked against measurements", "r²SCAN": 0.09, "HSE06": 0.1, "PBEsol": 0.08}, {"member": "hydroxylated monoclinic ZrO₂(-111), with 4.5 bridging OH per nm²", "note": "3d5/2 of surface Zr bonded to 6 O, and to O of the species; its sort is unchecked against measurements", "r²SCAN": 0.14, "HSE06": 0.16, "PBEsol": 0.14}], "agreement": {"margin": 0.1, "all methods": {"on_each_member's_sign": {"agree": 1, "disagree": 0, "too_close_to_tell": 1}, "on_each_pair's_order": {"agree": 0, "disagree": 0, "too_close_to_tell": 1}}, "HSE06 against r²SCAN": {"on_each_member's_sign": {"agree": 1, "disagree": 0, "too_close_to_tell": 1}, "on_each_pair's_order": {"agree": 0, "disagree": 0, "too_close_to_tell": 1}, "mean_difference": 0.015, "mean_absolute_difference_as_percent_of_the_mean_size": 13.0, "mean_absolute_difference_in_changes_between_members_as_percent_of_their_mean_size": null}, "PBEsol against r²SCAN": {"on_each_member's_sign": {"agree": 1, "disagree": 0, "too_close_to_tell": 1}, "on_each_pair's_order": {"agree": 0, "disagree": 0, "too_close_to_tell": 1}, "mean_difference": -0.005, "mean_absolute_difference_as_percent_of_the_mean_size": 4.3, "mean_absolute_difference_in_changes_between_members_as_percent_of_their_mean_size": null}}}]}